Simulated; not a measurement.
{"formula": "YP5", "space_group": "P2_1/m", "property": "self-trapping of a carrier as a small polaron", "of": {"carrier": "electron"}, "method": {"name": "r²SCAN supercell at one k-point, searched from several distortions in PBEsol, with the carrier's self-interaction avoided by taking its energy from an orbital of the distorted, neutral cell and its forces from a run with a twentieth of it", "program": "VASP 6.6.1, with our DFT code for the permittivities", "known_error": "In 34 cases in oxides and halides, of which only three were free holes, it agreed with measurement on whether a carrier traps itself."}, "notes": ["A starting distortion around a single atom was calculated for Y, and for no other element."], "caution": "The crystal's structure or ground state is in some doubt; see the notes after the results.", "structure": {"cell": {"a": 4.97, "b": 9.419, "c": 5.367, "beta": 102.24}, "sites": [["Y", "2e", 0.003, 0.25, 0.3475], ["P", "2e", 0.2809, 0.25, 0.8936], ["P", "4f", 0.2881, 0.5287, 0.4035], ["P", "4f", 0.3847, 0.5919, 0.0456]], "relaxed_in": "r²SCAN", "starting_structure": "a calculated one from the Materials Project"}, "values": {"trapping_energy_eV": 0.0}, "ground_state": {"method": "r²SCAN", "program": "our DFT code", "energy_above_hull_meV_per_atom": 0, "magnetic_order": "none"}, "notes_on_the_results": {"notes": ["The supercell has 48 atoms, and its images lie 10.2 Å apart. In that cell, at one mean-value k-point, away from Γ, VASP relaxed three starting distortions with PBEsol, in which none bound the electron, and then the likeliest of them with r²SCAN. In r²SCAN, at that k-point, the undistorted cell's lowest empty orbital is 53% on P and 47% on Y, counting only what lies within spheres about the atoms, which would miss much of it if it is s-like.", "No self-trapped electron was found. From the likeliest starting structure it spread too far to count as localised in both functionals, even when the forces that it exerts on the atoms were artificially increased. So the trapping energy is given as 0. A large polaron, wider than the cell, isn't ruled out.", "The remaining notes are on the crystal's structure and ground state.", "In r²SCAN, a gap as narrow as this crystal's is often half the real one, or less."]}, "run_times": {"this_property": ["Our DFT code, r²SCAN single point (12 atoms, 40 k-points): 6 s on 4 vCPUs (AMD EPYC).", "Our DFT code, r²SCAN DFPT Γ-point phonons, permittivity and Born charges with their ground state (12 atoms, 108 k-points, further k-points of its own for the field's response): 1.8 min on 16 vCPUs (AMD EPYC)."]}}